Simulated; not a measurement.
{"formula": "TlBiMgBr6", "space_group": "P-31c", "property": "orbital make-up of the electronic states", "method": {"name": "r²SCAN+rVV10, with Löwdin's projections of the states", "program": "our DFT code", "known_error": "In our tests on 61 crystals, our DFT code and VASP agreed within 0.05 eV on a centre and 1 point on a share nine times in ten, but another choice of orbitals often changes a share by 10 to 60% of itself, and typically moves a centre by 0.1 eV, or by 0.3 for an early metal's d and 0.7 for a metal's p."}, "notes": ["Our DFT code projects the states on free atoms' orbitals, made orthogonal by Löwdin's method, and our own script averages over energy, so counts and shares are approximate.", "A shell's centre is the mean energy of the middle 80% of its filled states, over all its element's atoms, and its marks are the means around their 10% and 90% points. Its count includes its share of the bonds, so a formally empty shell has one too.", "Energies are from the valence-band top, and states are counted down to −17 eV. A shell may have gaps between its marks, so its centre is a mean and needn't be a level. Weight in a distant band can pull a mark far out, and the centre too.", "The shares of the highest filled and the lowest empty state are means over any states that are degenerate with them. Those within 0.3 eV can differ, since a flatter band nearby can outweigh that state.", "The rest of the states lies in shells that aren't named, such as most elements' outer s, or in no orbital, as between the atoms. Most metals' empty p shells aren't projected on, so their neighbours' counts and shares take in part of that weight.", "These states are calculated without spin–orbit coupling, which would split Bi 6p, Br 4p and Tl 6p.", "The remaining notes are on the crystal's structure and ground state.", "Without spin–orbit coupling, the gap in r²SCAN+rVV10 of a compound of Pb, Bi or Po can be far wider than the real one, as it is in PbTe and Bi₂Te₃.", "With spin–orbit coupling a gap in r²SCAN+rVV10 is usually too narrow, so it needn't be nearer the real one than the gap without."], "values": {"filled_shells": {"Tl 6s": {"electrons_per_atom": 2.0, "centre_eV": -3.32, "lower_mark_eV": -4.7, "upper_mark_eV": -0.3}, "Tl 6p": {"electrons_per_atom": 0.8, "centre_eV": null, "lower_mark_eV": null, "upper_mark_eV": -1.4}, "Bi 6s": {"electrons_per_atom": 2.0, "centre_eV": -9.61, "lower_mark_eV": -12.8, "upper_mark_eV": -3.0}, "Bi 6p": {"electrons_per_atom": 2.0, "centre_eV": null, "lower_mark_eV": null, "upper_mark_eV": -2.4}, "Br 4p": {"electrons_per_atom": 5.5, "centre_eV": -1.87, "lower_mark_eV": -3.6, "upper_mark_eV": -0.8}}, "shares_within_0.3_eV_of_the_valence_band_top_percent": {"Br 4p": 72, "Tl 6s": 21, "Bi 6s": 5, "Bi 6p": 1, "the rest": 1}, "shares_within_0.3_eV_of_the_conduction_band_bottom_percent": {"Bi 6p": 54, "Br 4p": 21, "Tl 6p": 15, "the rest": 10}, "shares_of_the_highest_filled_state_percent": {"Br 4p": 73, "Tl 6s": 17, "Bi 6s": 9, "the rest": 2}, "shares_of_the_lowest_empty_state_percent": {"Bi 6p": 54, "Tl 6p": 18, "Br 4p": 18, "the rest": 11}}, "structure": {"cell": {"a": 7.17, "c": 13.883}, "sites": [["Tl", "2b", 0, 0, 0], ["Bi", "2c", "1/3", "2/3", 0.25], ["Mg", "2d", "2/3", "1/3", 0.25], ["Br", "12i", 0.0198, 0.3813, 0.6349]], "relaxed_in": "r²SCAN+rVV10", "starting_structure": "a calculated one from the Alexandria database"}, "ground_state": {"method": "r²SCAN+rVV10", "program": "our DFT code", "energy_above_hull_meV_per_atom": 34, "magnetic_order": "none"}, "notes_on_the_results": {"notes": ["Part of Tl 6p lies far down, among the s bands, which pull its lower mark down to −14.3 eV, and can pull its centre too, which comes out at −4.66 eV, so neither is given as a value.", "Part of Bi 6p lies far down, among the s bands, which pull its lower mark down to −12.8 eV, and can pull its centre too, which comes out at −4.20 eV, so neither is given as a value."]}, "run_times": {"this_property": ["Our DFT code, r²SCAN+rVV10 single point with density of states (18 atoms, 48 k-points, 324-point k-mesh for the density of states): 24 s on 16 vCPUs (Intel Xeon)."]}}